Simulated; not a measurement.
{"formula": "Ag2Au3", "space_group": "P4/m", "property": "Mössbauer parameters", "of": {"nucleus": "197Au"}, "method": {"name": "r²SCAN", "program": "dft", "known_error": "Those of linear gold(I) were 11 to 38% too small, and those of square-planar gold(III) up to 1.9 mm/s off, most of all where the measured one is near zero."}, "notes": ["Spin–orbit coupling is left out, which can move the gradients at and beside Au. In our tests it moved some heavy elements' by next to nothing, and Bi's in Bi₂Se₃ by over half."], "values": {"sites": {"Au1": {"isomer_shift_mm_per_s": null, "quadrupole_splitting_mm_per_s": -0.4, "Vzz_1e21_V_per_m2": -3.77, "asymmetry": 0, "Vzz_axis": "along c"}, "Au2": {"isomer_shift_mm_per_s": null, "quadrupole_splitting_mm_per_s": 0.65, "Vzz_1e21_V_per_m2": 6.11, "asymmetry": 0, "Vzz_axis": "along c"}, "Au3": {"isomer_shift_mm_per_s": null, "quadrupole_splitting_mm_per_s": 0.49, "Vzz_1e21_V_per_m2": 4.33, "asymmetry": 0.64, "Vzz_axis": "along c"}}}, "structure": {"cell": {"a": 6.458, "c": 4.169}, "sites": [["Ag", "4j", 0.2002, 0.4002, 0], ["Au", "1a", 0, 0, 0], ["Au", "1d", 0.5, 0.5, 0.5], ["Au", "4k", 0.1006, 0.699, 0.5]], "relaxed_in": "r²SCAN", "starting_structure": "a calculated one from the Alexandria database"}, "ground_state": {"method": "r²SCAN", "program": "dft", "energy_above_hull_meV_per_atom": 0, "magnetic_order": "none"}, "notes_on_the_results": {"notes": ["The parameters are for atoms at rest. Velocities are for the γ ray of 77.3 keV. The splitting has the sign of eQVzz, for the ground level's tabulated quadrupole moment Q of +547 mb (Stone, IAEA, INDC(NDS)-0833, 2021). A site's number counts its element's sites in the structure's order.", "At Au1 the isomer shift comes out as +0.01 mm/s.", "At Au2 the isomer shift comes out as +0.54 mm/s.", "At Au3 the isomer shift comes out as +0.27 mm/s.", "By Löwdin's projections in the DFT code, Au1's d orbitals hold 9.80 electrons, and dxy + dx²−y² − (dxz + dyz)/2 − dz² is +0.01, with z along the axis of Vzz; Au2's d orbitals hold 9.79 electrons, and dxy + dx²−y² − (dxz + dyz)/2 − dz² is −0.02, with z along the axis of Vzz; Au3's d orbitals hold 9.79 electrons, and dxy + dx²−y² − (dxz + dyz)/2 − dz² is −0.01, with z along the axis of Vzz. These counts move charge from anions to cations, so they compare only between sites with like neighbours, and to about 0.03 electron. A positive imbalance makes Vzz more positive, but uneven p orbitals, which aren't counted, often outweigh it.", "The isomer shift is against a source in Pt, from the density at the nucleus by a straight line that is fitted to the measured shifts of 12 sites. It misses those by nearly a fifth of their range, so the shift isn't given as a value."]}, "run_times": {"this_property": ["r²SCAN single point with electric field gradients (10 atoms, 2,268 k-points): 24 s on 16 vCPUs (Intel Xeon).", "r²SCAN single point with electric field gradients on a coarser k-mesh as a check (10 atoms, 1,078 k-points): 80 s on 4 vCPUs (Intel Xeon).", "r²SCAN single point (10 atoms, 504 k-points): 80 s on 4 vCPUs (Intel Xeon).", "Together these used 17 vCPU-minutes."]}}